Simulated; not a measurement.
{"series": "Wet etching by H₂O₂, as an oxidant, with 3 further water molecules: Ge(GeH₃)–H, with H or F on the centre", "what_changes": "the number of F groups on the centre", "about": "These values are gathered from the members' own records, and the series may have further members that aren't given here. A pair of members is compared in the methods that have both. The methods disagree on it if two put it in opposite orders, each by more than any stated margin, and it's otherwise too close to tell if one is within that margin. Signs are counted likewise. A percentage is null where the mean size is within the margin. Agreement between methods doesn't show that they're right.", "quantities": [{"quantity": "the free-energy barrier at 25 °C, in kJ/mol, as the largest rise from the separate reactants, their complex or an intermediate", "methods_and_checks": ["Each cluster is a free molecule, whose name gives the bond that breaks after a dash, or as atoms 1 and 2 of its SMILES, and one step's rate isn't a film's etch rate. The functionals' values are def2-TZVPD single points by PySCF 2.15.1, in SMD water unless another continuum is named, on B3LYP-D4's structures, which a learned potential proposed, and with B3LYP-D4's vibrations. Any CCSD(T) is Psi4 1.11's DLPNO, with MP2's correction to the basis limit and ωB97M-V's solvation. The separate reactants are the cluster alone, and the etchant with its waters, each at 1 mol/L but for water, which is pure. Every method's barrier is along the path whose top is the lowest found by ωB97M-V, though it may start from a minimum beside that path, and every method's highest free energy is on that same path, which needn't be the lowest by the other methods. These calculations missed their check against measurements. ωB97M-V's barriers are 13 kJ/mol (17%) off on average for molecules in water, and order 49 of 53 clearly different pairs rightly, but its differences are about as far off as the measured ones are large. Against films' etch rates it's 27 kJ/mol (30%) off for Si, Ge and their compounds, and 44 (54%) too low for metals' oxides. It orders only 24 of 35 clear pairs of films rightly, and wrongly makes nitride faster than silica in dilute HF, and Ge slower than Si in H₂O₂.", "In our oxidations by peroxides, ωB97M-V is on average 14 kJ/mol (about 12% of the barrier) above CCSD(T) at 100 highest saddles whose O–O is over 1.7 Å, by up to 49, but on average level with it at 292 shorter ones. So a barrier with a long O–O is probably too high, and its choice between two mechanisms with unlike O–O lengths is unreliable.", "The products' complex is the lowest oxidised form that was found, which may lie further steps beyond the last saddle."], "members": [{"member": "GeH₂(GeH₃)–H", "note": "Oxidation in one step. Its record lists a doubt.", "ωB97M-V": 168.2, "PBE0-D3(BJ)": 131.0, "r²SCAN-D4": 92.3, "LC-ωPBE-D3(BJ)": 191.4, "ωB97M-V in C-PCM": 180.4}, {"member": "GeH(GeH₃)F–H", "note": "Oxidation in several steps.", "ωB97M-V": 144.0, "PBE0-D3(BJ)": 130.3, "r²SCAN-D4": 101.1, "LC-ωPBE-D3(BJ)": 163.8, "ωB97M-V in C-PCM": 153.7}, {"member": "Ge(GeH₃)F₂–H", "note": "Oxidation in several steps. Its record lists a doubt.", "ωB97M-V": 134.0, "PBE0-D3(BJ)": 118.5, "r²SCAN-D4": 87.5, "LC-ωPBE-D3(BJ)": 155.4, "ωB97M-V in C-PCM": 135.8}], "agreement": {"margin": 4.0, "all methods": {"on_each_member's_sign": {"agree": 3, "disagree": 0}, "on_each_pair's_order": {"agree": 2, "disagree": 1}}, "PBE0-D3(BJ) against ωB97M-V": {"on_each_member's_sign": {"agree": 3, "disagree": 0}, "on_each_pair's_order": {"agree": 2, "disagree": 0, "too_close_to_tell": 1}, "mean_difference": -22.1, "mean_absolute_difference_as_percent_of_the_mean_size": 14.9, "mean_absolute_difference_in_changes_between_members_as_percent_of_their_mean_size": 68.7}, "r²SCAN-D4 against ωB97M-V": {"on_each_member's_sign": {"agree": 3, "disagree": 0}, "on_each_pair's_order": {"agree": 2, "disagree": 1}, "mean_difference": -55.1, "mean_absolute_difference_as_percent_of_the_mean_size": 37.0, "mean_absolute_difference_in_changes_between_members_as_percent_of_their_mean_size": 96.5}, "LC-ωPBE-D3(BJ) against ωB97M-V": {"on_each_member's_sign": {"agree": 3, "disagree": 0}, "on_each_pair's_order": {"agree": 3, "disagree": 0}, "mean_difference": 21.5, "mean_absolute_difference_as_percent_of_the_mean_size": 14.4, "mean_absolute_difference_in_changes_between_members_as_percent_of_their_mean_size": 9.9}, "ωB97M-V in C-PCM against ωB97M-V": {"on_each_member's_sign": {"agree": 3, "disagree": 0}, "on_each_pair's_order": {"agree": 3, "disagree": 0}, "mean_difference": 7.9, "mean_absolute_difference_as_percent_of_the_mean_size": 5.3, "mean_absolute_difference_in_changes_between_members_as_percent_of_their_mean_size": 30.4}}}, {"quantity": "the path's highest free energy above the separate reactants at 25 °C, in kJ/mol", "methods_and_checks": ["Each cluster is a free molecule, whose name gives the bond that breaks after a dash, or as atoms 1 and 2 of its SMILES, and one step's rate isn't a film's etch rate. The functionals' values are def2-TZVPD single points by PySCF 2.15.1, in SMD water unless another continuum is named, on B3LYP-D4's structures, which a learned potential proposed, and with B3LYP-D4's vibrations. Any CCSD(T) is Psi4 1.11's DLPNO, with MP2's correction to the basis limit and ωB97M-V's solvation. The separate reactants are the cluster alone, and the etchant with its waters, each at 1 mol/L but for water, which is pure. Every method's barrier is along the path whose top is the lowest found by ωB97M-V, though it may start from a minimum beside that path, and every method's highest free energy is on that same path, which needn't be the lowest by the other methods. These calculations missed their check against measurements. ωB97M-V's barriers are 13 kJ/mol (17%) off on average for molecules in water, and order 49 of 53 clearly different pairs rightly, but its differences are about as far off as the measured ones are large. Against films' etch rates it's 27 kJ/mol (30%) off for Si, Ge and their compounds, and 44 (54%) too low for metals' oxides. It orders only 24 of 35 clear pairs of films rightly, and wrongly makes nitride faster than silica in dilute HF, and Ge slower than Si in H₂O₂.", "In our oxidations by peroxides, ωB97M-V is on average 14 kJ/mol (about 12% of the barrier) above CCSD(T) at 100 highest saddles whose O–O is over 1.7 Å, by up to 49, but on average level with it at 292 shorter ones. So a barrier with a long O–O is probably too high, and its choice between two mechanisms with unlike O–O lengths is unreliable.", "The products' complex is the lowest oxidised form that was found, which may lie further steps beyond the last saddle."], "members": [{"member": "GeH₂(GeH₃)–H", "ωB97M-V": 168.2, "PBE0-D3(BJ)": 131.0, "r²SCAN-D4": 92.3, "LC-ωPBE-D3(BJ)": 191.4, "ωB97M-V in C-PCM": 180.4}, {"member": "GeH(GeH₃)F–H", "ωB97M-V": 144.0, "PBE0-D3(BJ)": 130.3, "r²SCAN-D4": 101.1, "LC-ωPBE-D3(BJ)": 163.8, "ωB97M-V in C-PCM": 153.7}, {"member": "Ge(GeH₃)F₂–H", "ωB97M-V": 134.0, "PBE0-D3(BJ)": 118.5, "r²SCAN-D4": 87.5, "LC-ωPBE-D3(BJ)": 155.4, "ωB97M-V in C-PCM": 135.8}], "agreement": {"margin": 4.0, "all methods": {"on_each_member's_sign": {"agree": 3, "disagree": 0}, "on_each_pair's_order": {"agree": 2, "disagree": 1}}, "PBE0-D3(BJ) against ωB97M-V": {"on_each_member's_sign": {"agree": 3, "disagree": 0}, "on_each_pair's_order": {"agree": 2, "disagree": 0, "too_close_to_tell": 1}, "mean_difference": -22.1, "mean_absolute_difference_as_percent_of_the_mean_size": 14.9, "mean_absolute_difference_in_changes_between_members_as_percent_of_their_mean_size": 68.7}, "r²SCAN-D4 against ωB97M-V": {"on_each_member's_sign": {"agree": 3, "disagree": 0}, "on_each_pair's_order": {"agree": 2, "disagree": 1}, "mean_difference": -55.1, "mean_absolute_difference_as_percent_of_the_mean_size": 37.0, "mean_absolute_difference_in_changes_between_members_as_percent_of_their_mean_size": 96.5}, "LC-ωPBE-D3(BJ) against ωB97M-V": {"on_each_member's_sign": {"agree": 3, "disagree": 0}, "on_each_pair's_order": {"agree": 3, "disagree": 0}, "mean_difference": 21.5, "mean_absolute_difference_as_percent_of_the_mean_size": 14.4, "mean_absolute_difference_in_changes_between_members_as_percent_of_their_mean_size": 9.9}, "ωB97M-V in C-PCM against ωB97M-V": {"on_each_member's_sign": {"agree": 3, "disagree": 0}, "on_each_pair's_order": {"agree": 3, "disagree": 0}, "mean_difference": 7.9, "mean_absolute_difference_as_percent_of_the_mean_size": 5.3, "mean_absolute_difference_in_changes_between_members_as_percent_of_their_mean_size": 30.4}}}, {"quantity": "the free energy of the whole reaction with the neutral reagent, between separate molecules with no explicit water at 25 °C, in kJ/mol", "methods_and_checks": ["Each cluster is a free molecule, whose name gives the bond that breaks after a dash, or as atoms 1 and 2 of its SMILES, and one step's rate isn't a film's etch rate. The functionals' values are def2-TZVPD single points by PySCF 2.15.1, in SMD water unless another continuum is named, on B3LYP-D4's structures, which a learned potential proposed, and with B3LYP-D4's vibrations. Any CCSD(T) is Psi4 1.11's DLPNO, with MP2's correction to the basis limit and ωB97M-V's solvation. The separate reactants are the cluster alone, and the etchant with its waters, each at 1 mol/L but for water, which is pure.", "Against eight measured equilibria, ωB97M-V's net reactions are 28 kJ/mol (109%) too favourable for the four in which HF replaces a borate's OH, and 6 (47%) off on average for the rest."], "members": [{"member": "GeH₂(GeH₃)–H", "ωB97M-V": -353.4, "PBE0-D3(BJ)": -348.7, "r²SCAN-D4": -349.3, "LC-ωPBE-D3(BJ)": -354.0, "CCSD(T)": -363.0, "ωB97M-V in C-PCM": -345.1}, {"member": "GeH(GeH₃)F–H", "ωB97M-V": -375.8, "PBE0-D3(BJ)": -371.1, "r²SCAN-D4": -373.8, "LC-ωPBE-D3(BJ)": -376.3, "CCSD(T)": -386.0, "ωB97M-V in C-PCM": -368.8}, {"member": "Ge(GeH₃)F₂–H", "ωB97M-V": -386.0, "PBE0-D3(BJ)": -381.1, "r²SCAN-D4": -384.9, "LC-ωPBE-D3(BJ)": -386.0, "CCSD(T)": -397.1, "ωB97M-V in C-PCM": -380.3}], "agreement": {"margin": 4.0, "all methods": {"on_each_member's_sign": {"agree": 3, "disagree": 0}, "on_each_pair's_order": {"agree": 3, "disagree": 0}}, "PBE0-D3(BJ) against ωB97M-V": {"on_each_member's_sign": {"agree": 3, "disagree": 0}, "on_each_pair's_order": {"agree": 3, "disagree": 0}, "mean_difference": 4.77, "mean_absolute_difference_as_percent_of_the_mean_size": 1.3, "mean_absolute_difference_in_changes_between_members_as_percent_of_their_mean_size": 0.6}, "r²SCAN-D4 against ωB97M-V": {"on_each_member's_sign": {"agree": 3, "disagree": 0}, "on_each_pair's_order": {"agree": 3, "disagree": 0}, "mean_difference": 2.4, "mean_absolute_difference_as_percent_of_the_mean_size": 0.6, "mean_absolute_difference_in_changes_between_members_as_percent_of_their_mean_size": 9.2}, "LC-ωPBE-D3(BJ) against ωB97M-V": {"on_each_member's_sign": {"agree": 3, "disagree": 0}, "on_each_pair's_order": {"agree": 3, "disagree": 0}, "mean_difference": -0.367, "mean_absolute_difference_as_percent_of_the_mean_size": 0.1, "mean_absolute_difference_in_changes_between_members_as_percent_of_their_mean_size": 1.8}, "CCSD(T) against ωB97M-V": {"on_each_member's_sign": {"agree": 3, "disagree": 0}, "on_each_pair's_order": {"agree": 3, "disagree": 0}, "mean_difference": -10.3, "mean_absolute_difference_as_percent_of_the_mean_size": 2.8, "mean_absolute_difference_in_changes_between_members_as_percent_of_their_mean_size": 4.6}, "ωB97M-V in C-PCM against ωB97M-V": {"on_each_member's_sign": {"agree": 3, "disagree": 0}, "on_each_pair's_order": {"agree": 3, "disagree": 0}, "mean_difference": 7.0, "mean_absolute_difference_as_percent_of_the_mean_size": 1.9, "mean_absolute_difference_in_changes_between_members_as_percent_of_their_mean_size": 8.0}}}]}